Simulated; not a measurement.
{"formula": "C8H12N6NiO6", "space_group": "P2_1/c", "property": "effective masses", "method": {"name": "r²SCAN+rVV10 without spin–orbit coupling or phonons, as the bare bands' conductivity masses, averaged over each edge's carriers at 300 K", "program": "The DFT code and BoltzTraP2 26.3.1"}, "notes": ["A carrier's mass is the harmonic mean over directions.", "The distance to the next band is the least at one k-point, among the states within 0.1 eV of the edge.", "The moments are held in their order, which a real crystal may have lost at 300 K. Another order, even of nearly the same energy, can halve or double a heavy mass.", "Values are capped at 50 mₑ. A heavier mass is only rough, and the interpolation's noise can make it far too light.", "Coordinates of k are in the reciprocal axes of the conventional cell.", "The remaining notes are on the crystal's structure and ground state.", "Without a U, the gap in r²SCAN+rVV10 of a compound with moments on an open d shell can be several times too narrow.", "r²SCAN+rVV10 can choose the wrong magnetic order, or give one to a crystal that really has none."], "caution": "Some of these results are doubtful; see the notes after them.", "structure": {"cell": {"a": 7.614, "b": 12.512, "c": 7.662, "beta": 118.91}, "sites": [["Ni", "2a", 0, 0, 0], ["C", "4e", 0.0181, 0.2432, 0.0893], ["C", "4e", 0.2617, 0.1903, 0.0521], ["C", "4e", 0.4101, 0.6004, 0.7207], ["C", "4e", 0.4212, 0.1332, 0.5739], ["O", "4e", 0.0968, 0.5219, 0.2917], ["O", "4e", 0.2697, 0.5515, 0.7293], ["O", "4e", 0.4225, 0.6229, 0.5679], ["N", "4e", 0.1001, 0.1544, 0.0566], ["N", "4e", 0.1199, 0.1688, 0.6038], ["N", "4e", 0.2742, 0.2041, 0.5789], ["H", "4e", 0.1163, 0.7425, 0.3967], ["H", "4e", 0.1076, 0.0404, 0.7197], ["H", "4e", 0.2304, 0.5544, 0.3702], ["H", "4e", 0.3662, 0.1451, 0.0234], ["H", "4e", 0.3447, 0.0621, 0.4873], ["H", "4e", 0.4873, 0.1747, 0.4945]], "relaxed_in": "r²SCAN+rVV10", "starting_structure": "a measured one from the Crystallography Open Database"}, "values": {"electron_mass_mₑ": "over 50", "electron_masses_by_direction_mₑ": {"at 3° from [10−1]": 33, "at 2° from [101]": "over 50", "along b": "over 50"}, "electron_mass_within_layers_mₑ": "over 50", "electron_density_of_states_mass_mₑ": 12, "effective_density_of_conduction_states_at_300_K_per_cm3": 1e+21, "conduction_bottom_at": "Γ", "distance_to_the_next_conduction_band_of_its_spin_eV": 0.14, "hole_mass_mₑ": "over 50", "hole_masses_by_direction_mₑ": {"at 4° from [101]": 20, "at 3° from [10−1]": "over 50", "along b": "over 50"}, "hole_mass_within_layers_mₑ": 44, "hole_density_of_states_mass_mₑ": 13, "effective_density_of_valence_states_at_300_K_per_cm3": 1.2e+21, "valence_top_at": "zone-boundary point k = (0.5, 0, 0)", "distance_to_the_next_valence_band_of_its_spin_eV": 0.2}, "ground_state": {"method": "r²SCAN+rVV10", "program": "dft", "energy_above_hull_meV_per_atom": 175, "magnetic_order": "antiferromagnetic", "kind_of_order_is_decided_in_this_method": false}, "notes_on_the_results": {"notes": ["Electrons, whose edge lies at Γ: 32.6 mₑ at 3° from [10−1], 58 at 2° from [101] and 430 along b, with a harmonic mean of 60. Within the layers the mass runs from 47.6 mₑ normal to the bc plane to 430 along b, with a harmonic mean of 86, or 48.8 with the heavier counted as 50. Their density-of-states mass, with all bands and valleys, is 11.9 mₑ. At the edge's own wavevector, the next band of its spin lies 0.23 eV higher. Among the states within 0.1 eV of the edge, that vertical distance falls to about 0.14 eV.", "Holes, whose edge lies at the zone-boundary point k = (0.5, 0, 0): 19.6 mₑ at 4° from [101], 250 at 3° from [10−1] and 300 along b, with a harmonic mean of 51. Within the layers the mass runs from 23.7 mₑ normal to the bc plane to 300 along b, with a harmonic mean of 44.0, or 32.2 with the heavier counted as 50. Their density-of-states mass, with all bands and valleys, is 13.1 mₑ. At the edge's own wavevector, the next band of its spin lies 0.26 eV lower. Among the states within 0.1 eV of the edge, that vertical distance falls to about 0.20 eV.", "HSE06 puts the conduction bottom at zone-boundary point k = (0.5, 0, 0), so the electrons' masses may differ from these.", "The remaining notes are on the crystal's structure and ground state.", "The magnetic order is undecided, since the lowest states are too close to rank with confidence. The spins lie 7.3 Å or more apart and hardly couple, so they would be paramagnetic at all but the lowest temperatures.", "The gap depends on the order: in r²SCAN+rVV10 and on the same k-points, another state, with a net moment of 2.0 μB per formula unit, has a gap that is 0.07 eV narrower."], "on_the_method": {"known_error": "We have no test on magnets or on bands as narrow as its electrons' and holes', whose masses depend strongly on the functional, and whose real carriers often hop as small polarons."}}, "run_times": {"this_property": ["r²SCAN+rVV10 single point with band energies, 4 runs (66 atoms, 60 k-points, spin-polarised): from 65 s (bands at 50 k-points) to 4.0 min (bands at 320 k-points) on 16 vCPUs (AMD EPYC), summing to 11 min.", "BoltzTraP2, band interpolation and Boltzmann transport (66 atoms, 18 bands, 206 irreducible k-points): 7 s on 4 vCPUs (AMD EPYC).", "Together these used 2.9 vCPU-hours."]}}